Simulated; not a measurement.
{"series": "on several surfaces: ZrCl₄ binds at X–H and loses Cl as HCl", "what_changes": "the surface", "about": "These values are gathered from the members' own records, and the series may have further members that aren't given here. A pair of members is compared in the methods that have both. The methods disagree on it if two put it in opposite orders, each by more than any stated margin, and it's otherwise too close to tell if one is within that margin. Signs are counted likewise. A percentage is null where the mean size is within the margin. Agreement between methods doesn't show that they're right.", "quantities": [{"quantity": "the barrier from the lowest earlier minimum on the surface to the saddle, in eV", "methods_and_checks": [{"for": ["AlN(10-10), with one NH₂ on each top Al and one H on each top N", "Si(100)-(2×1), with one OH and one H on each dimer, and every OH on the same side of the row", "amorphous InGaZnO₄ with 6.9 OH per nm²", "chlorinated α-Al₂O₃(0001), with 5.1 terminal Cl and 5.1 bridging OH per nm²", "hydroxylated bixbyite In₂O₃(111), with 3.4 bridging OH per nm²", "hydroxylated monoclinic HfO₂(-111), with 2.3 terminal OH, 2.3 bridging OH and 2.3 H₂O per nm²", "hydroxylated monoclinic HfO₂(001), with 7.6 bridging OH per nm²", "hydroxylated α-Al₂O₃(0001), with 5.1 terminal OH and 5.1 bridging OH per nm²"], "about": "Plane-wave PAW DFT on slabs in VASP 6.6.1, with no zero-point terms. A learned potential proposed the structures, r²SCAN+rVV10 converged them, and any other method is a single point on those. This sort of step missed our check against measurements. Against 4 measured apparent activation energies, of silanes with silica's OH and of water with Al–CH₃, with zero-point terms added, r²SCAN+rVV10 was off by 0.27 eV on average (31% of their mean size), and too low in 2. On the same structures the error was 0.26 eV (30%) in HSE06-D3(BJ), 0.28 eV (33%) in rev-vdW-DF2, 0.48 eV (56%) in RPBE. Of 5 differences over 0.3 eV between those cases, r²SCAN+rVV10 had the right sign in 3, and was off by 0.45 eV (55%) on average. One reference was measured in supercritical CO₂, and one is our slope through two measured rates. No barrier of a metal precursor, or on a nitride, was checked. As a rough test of energies, one molecule's ligand exchanges in r²SCAN+rVV10 released this share of a whole cycle's measured heat, which includes the film's condensation: 72% for Al₂O₃. These checks, and any counts of repeated searches, are from calculations in our DFT code, another code. On our DFT code's structures for 81 cases, VASP's barriers and energies differed from that code's by a mean 0.016 eV in r²SCAN+rVV10 (1.4% of their mean size), by 0.009 eV or less in HSE06-D3(BJ) and RPBE (under 1%), and by 0.031 eV in rev-vdW-DF2 (3%). In the 38 quickest of 64 cases that were repeated whole, r²SCAN+rVV10's values differed by a median 0.013 eV (1%). But three of those searches ended with another path or site, and had values up to fourfold, or 1.5 eV, apart. RPBE has no dispersion term, so can put a state that dispersion binds, as it does a large adsorbed molecule, far too high. The methods' agreement is therefore also counted without it."}, {"for": ["Si(100)-(2×1), with one NH₂ and one H on each dimer, and every NH₂ on the same side of the row", "α-cristobalite SiO₂(101) with 4.9 NH₂ per nm²"], "about": "Plane-wave PAW DFT on slabs in VASP 6.6.1, with no zero-point terms. A learned potential proposed the structures, r²SCAN+rVV10 converged them, and any other method is a single point on those. This sort of step missed our check against measurements. Against 4 measured apparent activation energies, of silanes with silica's OH and of water with Al–CH₃, with zero-point terms added, r²SCAN+rVV10 was off by 0.27 eV on average (31% of their mean size), and too low in 2. On the same structures the error was 0.26 eV (30%) in HSE06-D3(BJ), 0.28 eV (33%) in rev-vdW-DF2, 0.48 eV (56%) in RPBE. Of 5 differences over 0.3 eV between those cases, r²SCAN+rVV10 had the right sign in 3, and was off by 0.45 eV (55%) on average. One reference was measured in supercritical CO₂, and one is our slope through two measured rates. No barrier of a metal precursor, or on a nitride, was checked. As a rough test of energies, one molecule's ligand exchanges in r²SCAN+rVV10 released this share of a whole cycle's measured heat, which includes the film's condensation: 72% for Al₂O₃. These checks, and any counts of repeated searches, are from calculations in our DFT code, another code. On our DFT code's structures for 81 cases, VASP's barriers and energies differed from that code's by a mean 0.016 eV in r²SCAN+rVV10 (1.4% of their mean size), by 0.009 eV or less in HSE06-D3(BJ) and RPBE (under 1%), and by 0.031 eV in rev-vdW-DF2 (3%). In the 38 quickest of 64 cases that were repeated whole, r²SCAN+rVV10's values differed by a median 0.013 eV (1%). But three of those searches ended with another path or site, and had values up to fourfold, or 1.5 eV, apart. RPBE has no dispersion term, so can put a state that dispersion binds, as it does a large adsorbed molecule, far too high. The methods' agreement is therefore also counted without it. A value “on a cluster” is a hybrid's on the slab, corrected to the named method on a cluster that is cut from it, and so isn't independent of that hybrid's."}, {"for": ["Si(111), with one H on each top Si atom"], "about": "Plane-wave PAW DFT on slabs in VASP 6.6.1, with no zero-point terms. A learned potential proposed the structures, r²SCAN+rVV10 converged them, and any other method is a single point on those. This sort of step hasn't been checked against measurements. Where 17 of our saddles' energies from the gas were set against experiments, mostly for small molecules on silicon and metals, r²SCAN+rVV10 was off by 0.38 eV on average (70% of their mean size), and too low in 16. On the same structures the error was 0.30 eV (55%) in rev-vdW-DF2, 0.28 eV (51%) in RPBE. These checks, and any counts of repeated searches, are from calculations in our DFT code, another code. On our DFT code's structures for 81 cases, VASP's barriers and energies differed from that code's by a mean 0.016 eV in r²SCAN+rVV10 (1.4% of their mean size), by 0.009 eV or less in HSE06-D3(BJ) and RPBE (under 1%), and by 0.031 eV in rev-vdW-DF2 (3%). In the 38 quickest of 64 cases that were repeated whole, r²SCAN+rVV10's values differed by a median 0.013 eV (1%). But three of those searches ended with another path or site, and had values up to fourfold, or 1.5 eV, apart. RPBE has no dispersion term, so can put a state that dispersion binds, as it does a large adsorbed molecule, far too high. The methods' agreement is therefore also counted without it. A value “on a cluster” is a hybrid's on the slab, corrected to the named method on a cluster that is cut from it, and so isn't independent of that hybrid's."}], "members": [{"member": "AlN(10-10), with one NH₂ on each top Al and one H on each top N", "note": "Its own record lists a doubt.", "r²SCAN+rVV10": 0.54, "HSE06-D3(BJ)": 0.52, "rev-vdW-DF2": 0.47, "RPBE": 0.52}, {"member": "Si(100)-(2×1), with one NH₂ and one H on each dimer, and every NH₂ on the same side of the row", "note": "Its own record lists a doubt.", "r²SCAN+rVV10": 1.14, "HSE06-D3(BJ)": 1.12, "rev-vdW-DF2": 0.98, "RPBE": 0.72, "ωB97M-V on a cluster": 1.34}, {"member": "Si(100)-(2×1), with one OH and one H on each dimer, and every OH on the same side of the row", "r²SCAN+rVV10": 0.68, "HSE06-D3(BJ)": 0.71, "rev-vdW-DF2": 0.61, "RPBE": 0.54}, {"member": "Si(111), with one H on each top Si atom", "r²SCAN+rVV10": 1.98, "CCSD(T) on a cluster": 2.09, "HSE06-D3(BJ)": 1.9, "rev-vdW-DF2": 1.91, "RPBE": 2.22, "ωB97M-V on a cluster": 2.13}, {"member": "amorphous InGaZnO₄ with 6.9 OH per nm²", "note": "Its own record lists a doubt. It lies at whichever site of one amorphous patch its own search chose, so a difference from another member can be that of their sites.", "r²SCAN+rVV10": 1.36, "HSE06-D3(BJ)": 1.44, "rev-vdW-DF2": 1.28, "RPBE": 0.97}, {"member": "chlorinated α-Al₂O₃(0001), with 5.1 terminal Cl and 5.1 bridging OH per nm²", "note": "Its own record lists a doubt.", "r²SCAN+rVV10": 1.97, "HSE06-D3(BJ)": 1.89, "rev-vdW-DF2": 1.91, "RPBE": 2.96}, {"member": "hydroxylated bixbyite In₂O₃(111), with 3.4 bridging OH per nm²", "note": "Its value was withheld."}, {"member": "hydroxylated monoclinic HfO₂(-111), with 2.3 terminal OH, 2.3 bridging OH and 2.3 H₂O per nm²", "note": "No path was found."}, {"member": "hydroxylated monoclinic HfO₂(001), with 7.6 bridging OH per nm²", "note": "Its value was withheld."}, {"member": "hydroxylated α-Al₂O₃(0001), with 5.1 terminal OH and 5.1 bridging OH per nm²", "note": "Its own record lists a doubt. Its largest rise ends at a product far above its lowest.", "r²SCAN+rVV10": 1.1, "HSE06-D3(BJ)": 1.08, "rev-vdW-DF2": 1.1, "RPBE": 1.47}, {"member": "α-cristobalite SiO₂(101) with 4.9 NH₂ per nm²", "r²SCAN+rVV10": 1.12, "HSE06-D3(BJ)": 1.15, "rev-vdW-DF2": 1.09, "RPBE": 1.11, "ωB97M-V on a cluster": 1.27}], "agreement": {"margin": 0.03, "all methods but RPBE and ωB97M-V on a cluster and CCSD(T) on a cluster": {"on_each_member's_sign": {"agree": 8, "disagree": 0}, "on_each_pair's_order": {"agree": 24, "disagree": 1, "too_close_to_tell": 3}}, "all methods": {"on_each_member's_sign": {"agree": 8, "disagree": 0}, "on_each_pair's_order": {"agree": 21, "disagree": 5, "too_close_to_tell": 2}}, "HSE06-D3(BJ) against r²SCAN+rVV10": {"on_each_member's_sign": {"agree": 8, "disagree": 0}, "on_each_pair's_order": {"agree": 25, "disagree": 0, "too_close_to_tell": 3}, "mean_difference": -0.01, "mean_absolute_difference_as_percent_of_the_mean_size": 3.6, "mean_absolute_difference_in_changes_between_members_as_percent_of_their_mean_size": 10.5}, "rev-vdW-DF2 against r²SCAN+rVV10": {"on_each_member's_sign": {"agree": 8, "disagree": 0}, "on_each_pair's_order": {"agree": 24, "disagree": 1, "too_close_to_tell": 3}, "mean_difference": -0.0675, "mean_absolute_difference_as_percent_of_the_mean_size": 5.5, "mean_absolute_difference_in_changes_between_members_as_percent_of_their_mean_size": 8.1}, "RPBE against r²SCAN+rVV10": {"on_each_member's_sign": {"agree": 8, "disagree": 0}, "on_each_pair's_order": {"agree": 21, "disagree": 3, "too_close_to_tell": 4}, "mean_difference": 0.0775, "mean_absolute_difference_as_percent_of_the_mean_size": 26.1, "mean_absolute_difference_in_changes_between_members_as_percent_of_their_mean_size": 85.5}, "ωB97M-V on a cluster against r²SCAN+rVV10": {"on_each_member's_sign": {"agree": 3, "disagree": 0}, "on_each_pair's_order": {"agree": 2, "disagree": 0, "too_close_to_tell": 1}, "mean_difference": 0.167, "mean_absolute_difference_as_percent_of_the_mean_size": 11.8, "mean_absolute_difference_in_changes_between_members_as_percent_of_their_mean_size": 5.8}}}, {"quantity": "the largest rise on the whole way from the reactants to the products, any desorption included, in eV", "methods_and_checks": [{"for": ["AlN(10-10), with one NH₂ on each top Al and one H on each top N", "Si(100)-(2×1), with one OH and one H on each dimer, and every OH on the same side of the row", "amorphous InGaZnO₄ with 6.9 OH per nm²", "chlorinated α-Al₂O₃(0001), with 5.1 terminal Cl and 5.1 bridging OH per nm²", "hydroxylated bixbyite In₂O₃(111), with 3.4 bridging OH per nm²", "hydroxylated monoclinic HfO₂(-111), with 2.3 terminal OH, 2.3 bridging OH and 2.3 H₂O per nm²", "hydroxylated monoclinic HfO₂(001), with 7.6 bridging OH per nm²", "hydroxylated α-Al₂O₃(0001), with 5.1 terminal OH and 5.1 bridging OH per nm²"], "about": "Plane-wave PAW DFT on slabs in VASP 6.6.1, with no zero-point terms. A learned potential proposed the structures, r²SCAN+rVV10 converged them, and any other method is a single point on those. This sort of step missed our check against measurements. Against 4 measured apparent activation energies, of silanes with silica's OH and of water with Al–CH₃, with zero-point terms added, r²SCAN+rVV10 was off by 0.27 eV on average (31% of their mean size), and too low in 2. On the same structures the error was 0.26 eV (30%) in HSE06-D3(BJ), 0.28 eV (33%) in rev-vdW-DF2, 0.48 eV (56%) in RPBE. Of 5 differences over 0.3 eV between those cases, r²SCAN+rVV10 had the right sign in 3, and was off by 0.45 eV (55%) on average. One reference was measured in supercritical CO₂, and one is our slope through two measured rates. No barrier of a metal precursor, or on a nitride, was checked. As a rough test of energies, one molecule's ligand exchanges in r²SCAN+rVV10 released this share of a whole cycle's measured heat, which includes the film's condensation: 72% for Al₂O₃. These checks, and any counts of repeated searches, are from calculations in our DFT code, another code. On our DFT code's structures for 81 cases, VASP's barriers and energies differed from that code's by a mean 0.016 eV in r²SCAN+rVV10 (1.4% of their mean size), by 0.009 eV or less in HSE06-D3(BJ) and RPBE (under 1%), and by 0.031 eV in rev-vdW-DF2 (3%). In the 38 quickest of 64 cases that were repeated whole, r²SCAN+rVV10's values differed by a median 0.013 eV (1%). But three of those searches ended with another path or site, and had values up to fourfold, or 1.5 eV, apart. RPBE has no dispersion term, so can put a state that dispersion binds, as it does a large adsorbed molecule, far too high. The methods' agreement is therefore also counted without it."}, {"for": ["Si(100)-(2×1), with one NH₂ and one H on each dimer, and every NH₂ on the same side of the row", "α-cristobalite SiO₂(101) with 4.9 NH₂ per nm²"], "about": "Plane-wave PAW DFT on slabs in VASP 6.6.1, with no zero-point terms. A learned potential proposed the structures, r²SCAN+rVV10 converged them, and any other method is a single point on those. This sort of step missed our check against measurements. Against 4 measured apparent activation energies, of silanes with silica's OH and of water with Al–CH₃, with zero-point terms added, r²SCAN+rVV10 was off by 0.27 eV on average (31% of their mean size), and too low in 2. On the same structures the error was 0.26 eV (30%) in HSE06-D3(BJ), 0.28 eV (33%) in rev-vdW-DF2, 0.48 eV (56%) in RPBE. Of 5 differences over 0.3 eV between those cases, r²SCAN+rVV10 had the right sign in 3, and was off by 0.45 eV (55%) on average. One reference was measured in supercritical CO₂, and one is our slope through two measured rates. No barrier of a metal precursor, or on a nitride, was checked. As a rough test of energies, one molecule's ligand exchanges in r²SCAN+rVV10 released this share of a whole cycle's measured heat, which includes the film's condensation: 72% for Al₂O₃. These checks, and any counts of repeated searches, are from calculations in our DFT code, another code. On our DFT code's structures for 81 cases, VASP's barriers and energies differed from that code's by a mean 0.016 eV in r²SCAN+rVV10 (1.4% of their mean size), by 0.009 eV or less in HSE06-D3(BJ) and RPBE (under 1%), and by 0.031 eV in rev-vdW-DF2 (3%). In the 38 quickest of 64 cases that were repeated whole, r²SCAN+rVV10's values differed by a median 0.013 eV (1%). But three of those searches ended with another path or site, and had values up to fourfold, or 1.5 eV, apart. RPBE has no dispersion term, so can put a state that dispersion binds, as it does a large adsorbed molecule, far too high. The methods' agreement is therefore also counted without it. A value “on a cluster” is a hybrid's on the slab, corrected to the named method on a cluster that is cut from it, and so isn't independent of that hybrid's."}, {"for": ["Si(111), with one H on each top Si atom"], "about": "Plane-wave PAW DFT on slabs in VASP 6.6.1, with no zero-point terms. A learned potential proposed the structures, r²SCAN+rVV10 converged them, and any other method is a single point on those. This sort of step hasn't been checked against measurements. Where 17 of our saddles' energies from the gas were set against experiments, mostly for small molecules on silicon and metals, r²SCAN+rVV10 was off by 0.38 eV on average (70% of their mean size), and too low in 16. On the same structures the error was 0.30 eV (55%) in rev-vdW-DF2, 0.28 eV (51%) in RPBE. These checks, and any counts of repeated searches, are from calculations in our DFT code, another code. On our DFT code's structures for 81 cases, VASP's barriers and energies differed from that code's by a mean 0.016 eV in r²SCAN+rVV10 (1.4% of their mean size), by 0.009 eV or less in HSE06-D3(BJ) and RPBE (under 1%), and by 0.031 eV in rev-vdW-DF2 (3%). In the 38 quickest of 64 cases that were repeated whole, r²SCAN+rVV10's values differed by a median 0.013 eV (1%). But three of those searches ended with another path or site, and had values up to fourfold, or 1.5 eV, apart. RPBE has no dispersion term, so can put a state that dispersion binds, as it does a large adsorbed molecule, far too high. The methods' agreement is therefore also counted without it. A value “on a cluster” is a hybrid's on the slab, corrected to the named method on a cluster that is cut from it, and so isn't independent of that hybrid's."}], "members": [{"member": "AlN(10-10), with one NH₂ on each top Al and one H on each top N", "note": "Its own record lists a doubt.", "r²SCAN+rVV10": 1.7, "HSE06-D3(BJ)": 1.74, "rev-vdW-DF2": 1.58, "RPBE": 0.94}, {"member": "Si(100)-(2×1), with one NH₂ and one H on each dimer, and every NH₂ on the same side of the row", "note": "Its own record lists a doubt.", "r²SCAN+rVV10": 1.83, "HSE06-D3(BJ)": 1.79, "rev-vdW-DF2": 1.69, "RPBE": 0.95, "ωB97M-V on a cluster": 1.86}, {"member": "Si(100)-(2×1), with one OH and one H on each dimer, and every OH on the same side of the row", "r²SCAN+rVV10": 0.77, "HSE06-D3(BJ)": 0.72, "rev-vdW-DF2": 0.65, "RPBE": 0.74}, {"member": "Si(111), with one H on each top Si atom", "r²SCAN+rVV10": 1.98, "CCSD(T) on a cluster": 2.09, "HSE06-D3(BJ)": 1.9, "rev-vdW-DF2": 1.91, "RPBE": 2.52, "ωB97M-V on a cluster": 2.13}, {"member": "amorphous InGaZnO₄ with 6.9 OH per nm²", "note": "Its own record lists a doubt. It lies at whichever site of one amorphous patch its own search chose, so a difference from another member can be that of their sites.", "r²SCAN+rVV10": 1.63, "HSE06-D3(BJ)": 1.67, "rev-vdW-DF2": 1.49, "RPBE": 0.97}, {"member": "chlorinated α-Al₂O₃(0001), with 5.1 terminal Cl and 5.1 bridging OH per nm²", "note": "Its own record lists a doubt.", "r²SCAN+rVV10": 1.97, "HSE06-D3(BJ)": 1.89, "rev-vdW-DF2": 1.91, "RPBE": 3.91}, {"member": "hydroxylated bixbyite In₂O₃(111), with 3.4 bridging OH per nm²", "note": "Its own record lists a doubt.", "r²SCAN+rVV10": 2.05, "HSE06-D3(BJ)": 2.0, "rev-vdW-DF2": 1.74, "RPBE": 1.12}, {"member": "hydroxylated monoclinic HfO₂(-111), with 2.3 terminal OH, 2.3 bridging OH and 2.3 H₂O per nm²", "note": "No path was found."}, {"member": "hydroxylated monoclinic HfO₂(001), with 7.6 bridging OH per nm²", "note": "Its own record lists a doubt.", "r²SCAN+rVV10": 1.37, "HSE06-D3(BJ)": 1.35, "rev-vdW-DF2": 1.21, "RPBE": 1.09}, {"member": "hydroxylated α-Al₂O₃(0001), with 5.1 terminal OH and 5.1 bridging OH per nm²", "note": "Its own record lists a doubt. Its largest rise ends at a product far above its lowest.", "r²SCAN+rVV10": 1.3, "HSE06-D3(BJ)": 1.24, "rev-vdW-DF2": 1.19, "RPBE": 1.54}, {"member": "α-cristobalite SiO₂(101) with 4.9 NH₂ per nm²", "r²SCAN+rVV10": 1.4, "HSE06-D3(BJ)": 1.39, "rev-vdW-DF2": 1.34, "RPBE": 1.11, "ωB97M-V on a cluster": 1.35}], "agreement": {"margin": 0.03, "all methods but RPBE and ωB97M-V on a cluster and CCSD(T) on a cluster": {"on_each_member's_sign": {"agree": 10, "disagree": 0}, "on_each_pair's_order": {"agree": 40, "disagree": 2, "too_close_to_tell": 3}}, "all methods": {"on_each_member's_sign": {"agree": 10, "disagree": 0}, "on_each_pair's_order": {"agree": 24, "disagree": 14, "too_close_to_tell": 7}}, "HSE06-D3(BJ) against r²SCAN+rVV10": {"on_each_member's_sign": {"agree": 10, "disagree": 0}, "on_each_pair's_order": {"agree": 43, "disagree": 0, "too_close_to_tell": 2}, "mean_difference": -0.031, "mean_absolute_difference_as_percent_of_the_mean_size": 2.9, "mean_absolute_difference_in_changes_between_members_as_percent_of_their_mean_size": 11.0}, "rev-vdW-DF2 against r²SCAN+rVV10": {"on_each_member's_sign": {"agree": 10, "disagree": 0}, "on_each_pair's_order": {"agree": 40, "disagree": 2, "too_close_to_tell": 3}, "mean_difference": -0.129, "mean_absolute_difference_as_percent_of_the_mean_size": 8.1, "mean_absolute_difference_in_changes_between_members_as_percent_of_their_mean_size": 16.4}, "RPBE against r²SCAN+rVV10": {"on_each_member's_sign": {"agree": 10, "disagree": 0}, "on_each_pair's_order": {"agree": 24, "disagree": 14, "too_close_to_tell": 7}, "mean_difference": -0.111, "mean_absolute_difference_as_percent_of_the_mean_size": 40.9, "mean_absolute_difference_in_changes_between_members_as_percent_of_their_mean_size": 206.7}, "ωB97M-V on a cluster against r²SCAN+rVV10": {"on_each_member's_sign": {"agree": 3, "disagree": 0}, "on_each_pair's_order": {"agree": 3, "disagree": 0}, "mean_difference": 0.0433, "mean_absolute_difference_as_percent_of_the_mean_size": 4.4, "mean_absolute_difference_in_changes_between_members_as_percent_of_their_mean_size": 34.5}}}, {"quantity": "the saddle's energy from the gas, in eV", "methods_and_checks": [{"for": ["AlN(10-10), with one NH₂ on each top Al and one H on each top N", "Si(100)-(2×1), with one OH and one H on each dimer, and every OH on the same side of the row", "amorphous InGaZnO₄ with 6.9 OH per nm²", "chlorinated α-Al₂O₃(0001), with 5.1 terminal Cl and 5.1 bridging OH per nm²", "hydroxylated bixbyite In₂O₃(111), with 3.4 bridging OH per nm²", "hydroxylated monoclinic HfO₂(-111), with 2.3 terminal OH, 2.3 bridging OH and 2.3 H₂O per nm²", "hydroxylated monoclinic HfO₂(001), with 7.6 bridging OH per nm²", "hydroxylated α-Al₂O₃(0001), with 5.1 terminal OH and 5.1 bridging OH per nm²"], "about": "Plane-wave PAW DFT on slabs in VASP 6.6.1, with no zero-point terms. A learned potential proposed the structures, r²SCAN+rVV10 converged them, and any other method is a single point on those. This sort of step missed our check against measurements. Against 4 measured apparent activation energies, of silanes with silica's OH and of water with Al–CH₃, with zero-point terms added, r²SCAN+rVV10 was off by 0.27 eV on average (31% of their mean size), and too low in 2. On the same structures the error was 0.26 eV (30%) in HSE06-D3(BJ), 0.28 eV (33%) in rev-vdW-DF2, 0.48 eV (56%) in RPBE. Of 5 differences over 0.3 eV between those cases, r²SCAN+rVV10 had the right sign in 3, and was off by 0.45 eV (55%) on average. One reference was measured in supercritical CO₂, and one is our slope through two measured rates. No barrier of a metal precursor, or on a nitride, was checked. As a rough test of energies, one molecule's ligand exchanges in r²SCAN+rVV10 released this share of a whole cycle's measured heat, which includes the film's condensation: 72% for Al₂O₃. These checks, and any counts of repeated searches, are from calculations in our DFT code, another code. On our DFT code's structures for 81 cases, VASP's barriers and energies differed from that code's by a mean 0.016 eV in r²SCAN+rVV10 (1.4% of their mean size), by 0.009 eV or less in HSE06-D3(BJ) and RPBE (under 1%), and by 0.031 eV in rev-vdW-DF2 (3%). In the 38 quickest of 64 cases that were repeated whole, r²SCAN+rVV10's values differed by a median 0.013 eV (1%). But three of those searches ended with another path or site, and had values up to fourfold, or 1.5 eV, apart. RPBE has no dispersion term, so can put a state that dispersion binds, as it does a large adsorbed molecule, far too high. The methods' agreement is therefore also counted without it."}, {"for": ["Si(100)-(2×1), with one NH₂ and one H on each dimer, and every NH₂ on the same side of the row", "α-cristobalite SiO₂(101) with 4.9 NH₂ per nm²"], "about": "Plane-wave PAW DFT on slabs in VASP 6.6.1, with no zero-point terms. A learned potential proposed the structures, r²SCAN+rVV10 converged them, and any other method is a single point on those. This sort of step missed our check against measurements. Against 4 measured apparent activation energies, of silanes with silica's OH and of water with Al–CH₃, with zero-point terms added, r²SCAN+rVV10 was off by 0.27 eV on average (31% of their mean size), and too low in 2. On the same structures the error was 0.26 eV (30%) in HSE06-D3(BJ), 0.28 eV (33%) in rev-vdW-DF2, 0.48 eV (56%) in RPBE. Of 5 differences over 0.3 eV between those cases, r²SCAN+rVV10 had the right sign in 3, and was off by 0.45 eV (55%) on average. One reference was measured in supercritical CO₂, and one is our slope through two measured rates. No barrier of a metal precursor, or on a nitride, was checked. As a rough test of energies, one molecule's ligand exchanges in r²SCAN+rVV10 released this share of a whole cycle's measured heat, which includes the film's condensation: 72% for Al₂O₃. These checks, and any counts of repeated searches, are from calculations in our DFT code, another code. On our DFT code's structures for 81 cases, VASP's barriers and energies differed from that code's by a mean 0.016 eV in r²SCAN+rVV10 (1.4% of their mean size), by 0.009 eV or less in HSE06-D3(BJ) and RPBE (under 1%), and by 0.031 eV in rev-vdW-DF2 (3%). In the 38 quickest of 64 cases that were repeated whole, r²SCAN+rVV10's values differed by a median 0.013 eV (1%). But three of those searches ended with another path or site, and had values up to fourfold, or 1.5 eV, apart. RPBE has no dispersion term, so can put a state that dispersion binds, as it does a large adsorbed molecule, far too high. The methods' agreement is therefore also counted without it. A value “on a cluster” is a hybrid's on the slab, corrected to the named method on a cluster that is cut from it, and so isn't independent of that hybrid's."}, {"for": ["Si(111), with one H on each top Si atom"], "about": "Plane-wave PAW DFT on slabs in VASP 6.6.1, with no zero-point terms. A learned potential proposed the structures, r²SCAN+rVV10 converged them, and any other method is a single point on those. This sort of step hasn't been checked against measurements. Where 17 of our saddles' energies from the gas were set against experiments, mostly for small molecules on silicon and metals, r²SCAN+rVV10 was off by 0.38 eV on average (70% of their mean size), and too low in 16. On the same structures the error was 0.30 eV (55%) in rev-vdW-DF2, 0.28 eV (51%) in RPBE. These checks, and any counts of repeated searches, are from calculations in our DFT code, another code. On our DFT code's structures for 81 cases, VASP's barriers and energies differed from that code's by a mean 0.016 eV in r²SCAN+rVV10 (1.4% of their mean size), by 0.009 eV or less in HSE06-D3(BJ) and RPBE (under 1%), and by 0.031 eV in rev-vdW-DF2 (3%). In the 38 quickest of 64 cases that were repeated whole, r²SCAN+rVV10's values differed by a median 0.013 eV (1%). But three of those searches ended with another path or site, and had values up to fourfold, or 1.5 eV, apart. RPBE has no dispersion term, so can put a state that dispersion binds, as it does a large adsorbed molecule, far too high. The methods' agreement is therefore also counted without it. A value “on a cluster” is a hybrid's on the slab, corrected to the named method on a cluster that is cut from it, and so isn't independent of that hybrid's."}], "members": [{"member": "AlN(10-10), with one NH₂ on each top Al and one H on each top N", "note": "Its own record lists a doubt.", "r²SCAN+rVV10": -1.58, "HSE06-D3(BJ)": -1.84, "rev-vdW-DF2": -1.33, "RPBE": 0.16}, {"member": "Si(100)-(2×1), with one NH₂ and one H on each dimer, and every NH₂ on the same side of the row", "note": "Its own record lists a doubt.", "r²SCAN+rVV10": -0.68, "HSE06-D3(BJ)": -0.86, "rev-vdW-DF2": -0.68, "RPBE": 0.47, "ωB97M-V on a cluster": -0.74}, {"member": "Si(100)-(2×1), with one OH and one H on each dimer, and every OH on the same side of the row", "r²SCAN+rVV10": -0.59, "HSE06-D3(BJ)": -0.66, "rev-vdW-DF2": -0.52, "RPBE": 0.74}, {"member": "Si(111), with one H on each top Si atom", "r²SCAN+rVV10": 1.6, "CCSD(T) on a cluster": 1.57, "HSE06-D3(BJ)": 1.31, "rev-vdW-DF2": 1.51, "RPBE": 2.52, "ωB97M-V on a cluster": 1.6}, {"member": "amorphous InGaZnO₄ with 6.9 OH per nm²", "note": "Its own record lists a doubt. It lies at whichever site of one amorphous patch its own search chose, so a difference from another member can be that of their sites.", "r²SCAN+rVV10": -1.6, "HSE06-D3(BJ)": -1.71, "rev-vdW-DF2": -1.33, "RPBE": 0.01}, {"member": "chlorinated α-Al₂O₃(0001), with 5.1 terminal Cl and 5.1 bridging OH per nm²", "note": "Its own record lists a doubt.", "r²SCAN+rVV10": 1.57, "HSE06-D3(BJ)": 1.34, "rev-vdW-DF2": 1.58, "RPBE": 3.88}, {"member": "hydroxylated bixbyite In₂O₃(111), with 3.4 bridging OH per nm²", "note": "Its value was withheld."}, {"member": "hydroxylated monoclinic HfO₂(-111), with 2.3 terminal OH, 2.3 bridging OH and 2.3 H₂O per nm²", "note": "No path was found."}, {"member": "hydroxylated monoclinic HfO₂(001), with 7.6 bridging OH per nm²", "note": "Its value was withheld."}, {"member": "hydroxylated α-Al₂O₃(0001), with 5.1 terminal OH and 5.1 bridging OH per nm²", "note": "Its own record lists a doubt. Its largest rise ends at a product far above its lowest.", "r²SCAN+rVV10": -0.83, "HSE06-D3(BJ)": -0.89, "rev-vdW-DF2": -0.57, "RPBE": 1.54}, {"member": "α-cristobalite SiO₂(101) with 4.9 NH₂ per nm²", "r²SCAN+rVV10": -0.59, "HSE06-D3(BJ)": -0.64, "rev-vdW-DF2": -0.4, "RPBE": 1.07, "ωB97M-V on a cluster": -0.6}], "agreement": {"margin": 0.03, "all methods but RPBE and ωB97M-V on a cluster and CCSD(T) on a cluster": {"on_each_member's_sign": {"agree": 8, "disagree": 0}, "on_each_pair's_order": {"agree": 24, "disagree": 1, "too_close_to_tell": 3}}, "all methods": {"on_each_member's_sign": {"agree": 2, "disagree": 5, "too_close_to_tell": 1}, "on_each_pair's_order": {"agree": 22, "disagree": 4, "too_close_to_tell": 2}}, "HSE06-D3(BJ) against r²SCAN+rVV10": {"on_each_member's_sign": {"agree": 8, "disagree": 0}, "on_each_pair's_order": {"agree": 24, "disagree": 0, "too_close_to_tell": 4}, "mean_difference": -0.156, "mean_absolute_difference_as_percent_of_the_mean_size": 13.8, "mean_absolute_difference_in_changes_between_members_as_percent_of_their_mean_size": 8.3}, "rev-vdW-DF2 against r²SCAN+rVV10": {"on_each_member's_sign": {"agree": 8, "disagree": 0}, "on_each_pair's_order": {"agree": 24, "disagree": 1, "too_close_to_tell": 3}, "mean_difference": 0.12, "mean_absolute_difference_as_percent_of_the_mean_size": 12.6, "mean_absolute_difference_in_changes_between_members_as_percent_of_their_mean_size": 12.0}, "RPBE against r²SCAN+rVV10": {"on_each_member's_sign": {"agree": 2, "disagree": 5, "too_close_to_tell": 1}, "on_each_pair's_order": {"agree": 22, "disagree": 3, "too_close_to_tell": 3}, "mean_difference": 1.64, "mean_absolute_difference_as_percent_of_the_mean_size": 144.8, "mean_absolute_difference_in_changes_between_members_as_percent_of_their_mean_size": 44.2}, "ωB97M-V on a cluster against r²SCAN+rVV10": {"on_each_member's_sign": {"agree": 3, "disagree": 0}, "on_each_pair's_order": {"agree": 3, "disagree": 0}, "mean_difference": -0.0233, "mean_absolute_difference_as_percent_of_the_mean_size": 2.4, "mean_absolute_difference_in_changes_between_members_as_percent_of_their_mean_size": 2.6}}}, {"quantity": "the adsorption energy, in eV", "methods_and_checks": [{"for": ["AlN(10-10), with one NH₂ on each top Al and one H on each top N", "Si(100)-(2×1), with one OH and one H on each dimer, and every OH on the same side of the row", "amorphous InGaZnO₄ with 6.9 OH per nm²", "chlorinated α-Al₂O₃(0001), with 5.1 terminal Cl and 5.1 bridging OH per nm²", "hydroxylated bixbyite In₂O₃(111), with 3.4 bridging OH per nm²", "hydroxylated monoclinic HfO₂(-111), with 2.3 terminal OH, 2.3 bridging OH and 2.3 H₂O per nm²", "hydroxylated monoclinic HfO₂(001), with 7.6 bridging OH per nm²", "hydroxylated α-Al₂O₃(0001), with 5.1 terminal OH and 5.1 bridging OH per nm²"], "about": "Plane-wave PAW DFT on slabs in VASP 6.6.1, with no zero-point terms. A learned potential proposed the structures, r²SCAN+rVV10 converged them, and any other method is a single point on those. This sort of step missed our check against measurements. Against 4 measured apparent activation energies, of silanes with silica's OH and of water with Al–CH₃, with zero-point terms added, r²SCAN+rVV10 was off by 0.27 eV on average (31% of their mean size), and too low in 2. On the same structures the error was 0.26 eV (30%) in HSE06-D3(BJ), 0.28 eV (33%) in rev-vdW-DF2, 0.48 eV (56%) in RPBE. Of 5 differences over 0.3 eV between those cases, r²SCAN+rVV10 had the right sign in 3, and was off by 0.45 eV (55%) on average. One reference was measured in supercritical CO₂, and one is our slope through two measured rates. No barrier of a metal precursor, or on a nitride, was checked. As a rough test of energies, one molecule's ligand exchanges in r²SCAN+rVV10 released this share of a whole cycle's measured heat, which includes the film's condensation: 72% for Al₂O₃. These checks, and any counts of repeated searches, are from calculations in our DFT code, another code. On our DFT code's structures for 81 cases, VASP's barriers and energies differed from that code's by a mean 0.016 eV in r²SCAN+rVV10 (1.4% of their mean size), by 0.009 eV or less in HSE06-D3(BJ) and RPBE (under 1%), and by 0.031 eV in rev-vdW-DF2 (3%). In the 38 quickest of 64 cases that were repeated whole, r²SCAN+rVV10's values differed by a median 0.013 eV (1%). But three of those searches ended with another path or site, and had values up to fourfold, or 1.5 eV, apart. RPBE has no dispersion term, so can put a state that dispersion binds, as it does a large adsorbed molecule, far too high. The methods' agreement is therefore also counted without it."}, {"for": ["Si(100)-(2×1), with one NH₂ and one H on each dimer, and every NH₂ on the same side of the row", "α-cristobalite SiO₂(101) with 4.9 NH₂ per nm²"], "about": "Plane-wave PAW DFT on slabs in VASP 6.6.1, with no zero-point terms. A learned potential proposed the structures, r²SCAN+rVV10 converged them, and any other method is a single point on those. This sort of step missed our check against measurements. Against 4 measured apparent activation energies, of silanes with silica's OH and of water with Al–CH₃, with zero-point terms added, r²SCAN+rVV10 was off by 0.27 eV on average (31% of their mean size), and too low in 2. On the same structures the error was 0.26 eV (30%) in HSE06-D3(BJ), 0.28 eV (33%) in rev-vdW-DF2, 0.48 eV (56%) in RPBE. Of 5 differences over 0.3 eV between those cases, r²SCAN+rVV10 had the right sign in 3, and was off by 0.45 eV (55%) on average. One reference was measured in supercritical CO₂, and one is our slope through two measured rates. No barrier of a metal precursor, or on a nitride, was checked. As a rough test of energies, one molecule's ligand exchanges in r²SCAN+rVV10 released this share of a whole cycle's measured heat, which includes the film's condensation: 72% for Al₂O₃. These checks, and any counts of repeated searches, are from calculations in our DFT code, another code. On our DFT code's structures for 81 cases, VASP's barriers and energies differed from that code's by a mean 0.016 eV in r²SCAN+rVV10 (1.4% of their mean size), by 0.009 eV or less in HSE06-D3(BJ) and RPBE (under 1%), and by 0.031 eV in rev-vdW-DF2 (3%). In the 38 quickest of 64 cases that were repeated whole, r²SCAN+rVV10's values differed by a median 0.013 eV (1%). But three of those searches ended with another path or site, and had values up to fourfold, or 1.5 eV, apart. RPBE has no dispersion term, so can put a state that dispersion binds, as it does a large adsorbed molecule, far too high. The methods' agreement is therefore also counted without it. A value “on a cluster” is a hybrid's on the slab, corrected to the named method on a cluster that is cut from it, and so isn't independent of that hybrid's."}, {"for": ["Si(111), with one H on each top Si atom"], "about": "Plane-wave PAW DFT on slabs in VASP 6.6.1, with no zero-point terms. A learned potential proposed the structures, r²SCAN+rVV10 converged them, and any other method is a single point on those. This sort of step hasn't been checked against measurements. Where 17 of our saddles' energies from the gas were set against experiments, mostly for small molecules on silicon and metals, r²SCAN+rVV10 was off by 0.38 eV on average (70% of their mean size), and too low in 16. On the same structures the error was 0.30 eV (55%) in rev-vdW-DF2, 0.28 eV (51%) in RPBE. These checks, and any counts of repeated searches, are from calculations in our DFT code, another code. On our DFT code's structures for 81 cases, VASP's barriers and energies differed from that code's by a mean 0.016 eV in r²SCAN+rVV10 (1.4% of their mean size), by 0.009 eV or less in HSE06-D3(BJ) and RPBE (under 1%), and by 0.031 eV in rev-vdW-DF2 (3%). In the 38 quickest of 64 cases that were repeated whole, r²SCAN+rVV10's values differed by a median 0.013 eV (1%). But three of those searches ended with another path or site, and had values up to fourfold, or 1.5 eV, apart. RPBE has no dispersion term, so can put a state that dispersion binds, as it does a large adsorbed molecule, far too high. The methods' agreement is therefore also counted without it. A value “on a cluster” is a hybrid's on the slab, corrected to the named method on a cluster that is cut from it, and so isn't independent of that hybrid's."}], "members": [{"member": "AlN(10-10), with one NH₂ on each top Al and one H on each top N", "note": "Its own record lists a doubt.", "r²SCAN+rVV10": -2.1, "HSE06-D3(BJ)": -2.36, "rev-vdW-DF2": -1.81, "RPBE": -0.35}, {"member": "Si(100)-(2×1), with one NH₂ and one H on each dimer, and every NH₂ on the same side of the row", "note": "Its own record lists a doubt.", "r²SCAN+rVV10": -1.81, "HSE06-D3(BJ)": -1.98, "rev-vdW-DF2": -1.66, "RPBE": -0.25, "ωB97M-V on a cluster": -2.08}, {"member": "Si(100)-(2×1), with one OH and one H on each dimer, and every OH on the same side of the row", "r²SCAN+rVV10": -1.26, "HSE06-D3(BJ)": -1.37, "rev-vdW-DF2": -1.13, "RPBE": 0.2}, {"member": "Si(111), with one H on each top Si atom", "r²SCAN+rVV10": -0.38, "CCSD(T) on a cluster": -0.52, "HSE06-D3(BJ)": -0.59, "rev-vdW-DF2": -0.4, "RPBE": 0.3, "ωB97M-V on a cluster": -0.54}, {"member": "amorphous InGaZnO₄ with 6.9 OH per nm²", "note": "Its own record lists a doubt. In its adsorbed state a bond of the surface's own has already changed. It lies at whichever site of one amorphous patch its own search chose, so a difference from another member can be that of their sites.", "r²SCAN+rVV10": -2.96, "HSE06-D3(BJ)": -3.15, "rev-vdW-DF2": -2.6, "RPBE": -0.96}, {"member": "chlorinated α-Al₂O₃(0001), with 5.1 terminal Cl and 5.1 bridging OH per nm²", "note": "Its own record lists a doubt.", "r²SCAN+rVV10": -0.4, "HSE06-D3(BJ)": -0.55, "rev-vdW-DF2": -0.33, "RPBE": 0.92}, {"member": "hydroxylated bixbyite In₂O₃(111), with 3.4 bridging OH per nm²", "note": "Its own record lists a doubt. In its adsorbed state a bond of the surface's own has already changed.", "r²SCAN+rVV10": -2.96, "HSE06-D3(BJ)": -3.23, "rev-vdW-DF2": -2.41, "RPBE": -0.64}, {"member": "hydroxylated monoclinic HfO₂(-111), with 2.3 terminal OH, 2.3 bridging OH and 2.3 H₂O per nm²", "note": "Its own record lists a doubt. In its adsorbed state a bond of the surface's own has already changed.", "r²SCAN+rVV10": -2.78, "HSE06-D3(BJ)": -2.97, "rev-vdW-DF2": -2.31, "RPBE": -0.41}, {"member": "hydroxylated monoclinic HfO₂(001), with 7.6 bridging OH per nm²", "note": "Its own record lists a doubt.", "r²SCAN+rVV10": -2.88, "HSE06-D3(BJ)": -3.11, "rev-vdW-DF2": -2.49, "RPBE": -0.56}, {"member": "hydroxylated α-Al₂O₃(0001), with 5.1 terminal OH and 5.1 bridging OH per nm²", "note": "Its own record lists a doubt. In its adsorbed state a bond of the surface's own has already changed. Its largest rise ends at a product far above its lowest.", "r²SCAN+rVV10": -1.93, "HSE06-D3(BJ)": -1.97, "rev-vdW-DF2": -1.67, "RPBE": 0.07}, {"member": "α-cristobalite SiO₂(101) with 4.9 NH₂ per nm²", "r²SCAN+rVV10": -1.71, "HSE06-D3(BJ)": -1.8, "rev-vdW-DF2": -1.49, "RPBE": -0.04, "ωB97M-V on a cluster": -1.87}], "agreement": {"margin": 0.03, "all methods but RPBE and ωB97M-V on a cluster and CCSD(T) on a cluster": {"on_each_member's_sign": {"agree": 11, "disagree": 0}, "on_each_pair's_order": {"agree": 51, "disagree": 2, "too_close_to_tell": 2}}, "all methods": {"on_each_member's_sign": {"agree": 7, "disagree": 4}, "on_each_pair's_order": {"agree": 50, "disagree": 4, "too_close_to_tell": 1}}, "HSE06-D3(BJ) against r²SCAN+rVV10": {"on_each_member's_sign": {"agree": 11, "disagree": 0}, "on_each_pair's_order": {"agree": 52, "disagree": 0, "too_close_to_tell": 3}, "mean_difference": -0.174, "mean_absolute_difference_as_percent_of_the_mean_size": 9.0, "mean_absolute_difference_in_changes_between_members_as_percent_of_their_mean_size": 7.7}, "rev-vdW-DF2 against r²SCAN+rVV10": {"on_each_member's_sign": {"agree": 11, "disagree": 0}, "on_each_pair's_order": {"agree": 51, "disagree": 1, "too_close_to_tell": 3}, "mean_difference": 0.261, "mean_absolute_difference_as_percent_of_the_mean_size": 13.7, "mean_absolute_difference_in_changes_between_members_as_percent_of_their_mean_size": 18.8}, "RPBE against r²SCAN+rVV10": {"on_each_member's_sign": {"agree": 7, "disagree": 4}, "on_each_pair's_order": {"agree": 51, "disagree": 2, "too_close_to_tell": 2}, "mean_difference": 1.77, "mean_absolute_difference_as_percent_of_the_mean_size": 91.9, "mean_absolute_difference_in_changes_between_members_as_percent_of_their_mean_size": 53.4}, "ωB97M-V on a cluster against r²SCAN+rVV10": {"on_each_member's_sign": {"agree": 3, "disagree": 0}, "on_each_pair's_order": {"agree": 3, "disagree": 0}, "mean_difference": -0.197, "mean_absolute_difference_as_percent_of_the_mean_size": 15.1, "mean_absolute_difference_in_changes_between_members_as_percent_of_their_mean_size": 7.7}}}, {"quantity": "the reaction energy, in eV", "methods_and_checks": [{"for": ["AlN(10-10), with one NH₂ on each top Al and one H on each top N", "Si(100)-(2×1), with one OH and one H on each dimer, and every OH on the same side of the row", "amorphous InGaZnO₄ with 6.9 OH per nm²", "chlorinated α-Al₂O₃(0001), with 5.1 terminal Cl and 5.1 bridging OH per nm²", "hydroxylated bixbyite In₂O₃(111), with 3.4 bridging OH per nm²", "hydroxylated monoclinic HfO₂(-111), with 2.3 terminal OH, 2.3 bridging OH and 2.3 H₂O per nm²", "hydroxylated monoclinic HfO₂(001), with 7.6 bridging OH per nm²", "hydroxylated α-Al₂O₃(0001), with 5.1 terminal OH and 5.1 bridging OH per nm²"], "about": "Plane-wave PAW DFT on slabs in VASP 6.6.1, with no zero-point terms. A learned potential proposed the structures, r²SCAN+rVV10 converged them, and any other method is a single point on those. This sort of step missed our check against measurements. Against 4 measured apparent activation energies, of silanes with silica's OH and of water with Al–CH₃, with zero-point terms added, r²SCAN+rVV10 was off by 0.27 eV on average (31% of their mean size), and too low in 2. On the same structures the error was 0.26 eV (30%) in HSE06-D3(BJ), 0.28 eV (33%) in rev-vdW-DF2, 0.48 eV (56%) in RPBE. Of 5 differences over 0.3 eV between those cases, r²SCAN+rVV10 had the right sign in 3, and was off by 0.45 eV (55%) on average. One reference was measured in supercritical CO₂, and one is our slope through two measured rates. No barrier of a metal precursor, or on a nitride, was checked. As a rough test of energies, one molecule's ligand exchanges in r²SCAN+rVV10 released this share of a whole cycle's measured heat, which includes the film's condensation: 72% for Al₂O₃. These checks, and any counts of repeated searches, are from calculations in our DFT code, another code. On our DFT code's structures for 81 cases, VASP's barriers and energies differed from that code's by a mean 0.016 eV in r²SCAN+rVV10 (1.4% of their mean size), by 0.009 eV or less in HSE06-D3(BJ) and RPBE (under 1%), and by 0.031 eV in rev-vdW-DF2 (3%). In the 38 quickest of 64 cases that were repeated whole, r²SCAN+rVV10's values differed by a median 0.013 eV (1%). But three of those searches ended with another path or site, and had values up to fourfold, or 1.5 eV, apart. RPBE has no dispersion term, so can put a state that dispersion binds, as it does a large adsorbed molecule, far too high. The methods' agreement is therefore also counted without it."}, {"for": ["Si(100)-(2×1), with one NH₂ and one H on each dimer, and every NH₂ on the same side of the row", "α-cristobalite SiO₂(101) with 4.9 NH₂ per nm²"], "about": "Plane-wave PAW DFT on slabs in VASP 6.6.1, with no zero-point terms. A learned potential proposed the structures, r²SCAN+rVV10 converged them, and any other method is a single point on those. This sort of step missed our check against measurements. Against 4 measured apparent activation energies, of silanes with silica's OH and of water with Al–CH₃, with zero-point terms added, r²SCAN+rVV10 was off by 0.27 eV on average (31% of their mean size), and too low in 2. On the same structures the error was 0.26 eV (30%) in HSE06-D3(BJ), 0.28 eV (33%) in rev-vdW-DF2, 0.48 eV (56%) in RPBE. Of 5 differences over 0.3 eV between those cases, r²SCAN+rVV10 had the right sign in 3, and was off by 0.45 eV (55%) on average. One reference was measured in supercritical CO₂, and one is our slope through two measured rates. No barrier of a metal precursor, or on a nitride, was checked. As a rough test of energies, one molecule's ligand exchanges in r²SCAN+rVV10 released this share of a whole cycle's measured heat, which includes the film's condensation: 72% for Al₂O₃. These checks, and any counts of repeated searches, are from calculations in our DFT code, another code. On our DFT code's structures for 81 cases, VASP's barriers and energies differed from that code's by a mean 0.016 eV in r²SCAN+rVV10 (1.4% of their mean size), by 0.009 eV or less in HSE06-D3(BJ) and RPBE (under 1%), and by 0.031 eV in rev-vdW-DF2 (3%). In the 38 quickest of 64 cases that were repeated whole, r²SCAN+rVV10's values differed by a median 0.013 eV (1%). But three of those searches ended with another path or site, and had values up to fourfold, or 1.5 eV, apart. RPBE has no dispersion term, so can put a state that dispersion binds, as it does a large adsorbed molecule, far too high. The methods' agreement is therefore also counted without it. A value “on a cluster” is a hybrid's on the slab, corrected to the named method on a cluster that is cut from it, and so isn't independent of that hybrid's."}, {"for": ["Si(111), with one H on each top Si atom"], "about": "Plane-wave PAW DFT on slabs in VASP 6.6.1, with no zero-point terms. A learned potential proposed the structures, r²SCAN+rVV10 converged them, and any other method is a single point on those. This sort of step hasn't been checked against measurements. Where 17 of our saddles' energies from the gas were set against experiments, mostly for small molecules on silicon and metals, r²SCAN+rVV10 was off by 0.38 eV on average (70% of their mean size), and too low in 16. On the same structures the error was 0.30 eV (55%) in rev-vdW-DF2, 0.28 eV (51%) in RPBE. These checks, and any counts of repeated searches, are from calculations in our DFT code, another code. On our DFT code's structures for 81 cases, VASP's barriers and energies differed from that code's by a mean 0.016 eV in r²SCAN+rVV10 (1.4% of their mean size), by 0.009 eV or less in HSE06-D3(BJ) and RPBE (under 1%), and by 0.031 eV in rev-vdW-DF2 (3%). In the 38 quickest of 64 cases that were repeated whole, r²SCAN+rVV10's values differed by a median 0.013 eV (1%). But three of those searches ended with another path or site, and had values up to fourfold, or 1.5 eV, apart. RPBE has no dispersion term, so can put a state that dispersion binds, as it does a large adsorbed molecule, far too high. The methods' agreement is therefore also counted without it. A value “on a cluster” is a hybrid's on the slab, corrected to the named method on a cluster that is cut from it, and so isn't independent of that hybrid's."}], "members": [{"member": "AlN(10-10), with one NH₂ on each top Al and one H on each top N", "note": "Its own record lists a doubt.", "r²SCAN+rVV10": -0.51, "HSE06-D3(BJ)": -0.83, "rev-vdW-DF2": -0.39, "RPBE": 0.55}, {"member": "Si(100)-(2×1), with one NH₂ and one H on each dimer, and every NH₂ on the same side of the row", "note": "Its own record lists a doubt. In RPBE another of its products lies lower.", "r²SCAN+rVV10": -0.06, "HSE06-D3(BJ)": -0.29, "rev-vdW-DF2": -0.05, "RPBE": 0.95}, {"member": "Si(100)-(2×1), with one OH and one H on each dimer, and every OH on the same side of the row", "r²SCAN+rVV10": -0.5, "HSE06-D3(BJ)": -0.65, "rev-vdW-DF2": -0.48, "RPBE": 0.15}, {"member": "Si(111), with one H on each top Si atom", "r²SCAN+rVV10": 1.45, "CCSD(T) on a cluster": 1.21, "HSE06-D3(BJ)": 1.08, "rev-vdW-DF2": 1.34, "RPBE": 1.88, "ωB97M-V on a cluster": 1.27}, {"member": "amorphous InGaZnO₄ with 6.9 OH per nm²", "note": "Its own record lists a doubt. It lies at whichever site of one amorphous patch its own search chose, so a difference from another member can be that of their sites.", "r²SCAN+rVV10": -1.39, "HSE06-D3(BJ)": -1.54, "rev-vdW-DF2": -1.19, "RPBE": -0.31}, {"member": "chlorinated α-Al₂O₃(0001), with 5.1 terminal Cl and 5.1 bridging OH per nm²", "note": "Its own record lists a doubt. In RPBE another of its products lies lower.", "r²SCAN+rVV10": 0.96, "HSE06-D3(BJ)": 0.63, "rev-vdW-DF2": 0.91, "RPBE": 3.21}, {"member": "hydroxylated bixbyite In₂O₃(111), with 3.4 bridging OH per nm²", "note": "Its own record lists a doubt.", "r²SCAN+rVV10": -1.27, "HSE06-D3(BJ)": -1.57, "rev-vdW-DF2": -0.99, "RPBE": 0.04}, {"member": "hydroxylated monoclinic HfO₂(-111), with 2.3 terminal OH, 2.3 bridging OH and 2.3 H₂O per nm²", "note": "Its own record lists a doubt.", "r²SCAN+rVV10": -1.85, "HSE06-D3(BJ)": -2.09, "rev-vdW-DF2": -1.52, "RPBE": -0.21}, {"member": "hydroxylated monoclinic HfO₂(001), with 7.6 bridging OH per nm²", "note": "Its own record lists a doubt.", "r²SCAN+rVV10": -1.96, "HSE06-D3(BJ)": -2.21, "rev-vdW-DF2": -1.74, "RPBE": -0.5}, {"member": "hydroxylated α-Al₂O₃(0001), with 5.1 terminal OH and 5.1 bridging OH per nm²", "note": "Its own record lists a doubt. Its largest rise ends at a product far above its lowest.", "r²SCAN+rVV10": -1.4, "HSE06-D3(BJ)": -1.55, "rev-vdW-DF2": -1.21, "RPBE": 0.65}, {"member": "α-cristobalite SiO₂(101) with 4.9 NH₂ per nm²", "r²SCAN+rVV10": -0.3, "HSE06-D3(BJ)": -0.41, "rev-vdW-DF2": -0.14, "RPBE": 0.77, "ωB97M-V on a cluster": -0.52}], "agreement": {"margin": 0.03, "all methods but RPBE and CCSD(T) on a cluster and ωB97M-V on a cluster": {"on_each_member's_sign": {"agree": 11, "disagree": 0}, "on_each_pair's_order": {"agree": 51, "disagree": 1, "too_close_to_tell": 3}}, "all methods": {"on_each_member's_sign": {"agree": 5, "disagree": 6}, "on_each_pair's_order": {"agree": 47, "disagree": 6, "too_close_to_tell": 2}}, "HSE06-D3(BJ) against r²SCAN+rVV10": {"on_each_member's_sign": {"agree": 11, "disagree": 0}, "on_each_pair's_order": {"agree": 51, "disagree": 0, "too_close_to_tell": 4}, "mean_difference": -0.236, "mean_absolute_difference_as_percent_of_the_mean_size": 22.3, "mean_absolute_difference_in_changes_between_members_as_percent_of_their_mean_size": 8.1}, "rev-vdW-DF2 against r²SCAN+rVV10": {"on_each_member's_sign": {"agree": 11, "disagree": 0}, "on_each_pair's_order": {"agree": 53, "disagree": 0, "too_close_to_tell": 2}, "mean_difference": 0.125, "mean_absolute_difference_as_percent_of_the_mean_size": 14.5, "mean_absolute_difference_in_changes_between_members_as_percent_of_their_mean_size": 13.0}, "RPBE against r²SCAN+rVV10": {"on_each_member's_sign": {"agree": 5, "disagree": 6}, "on_each_pair's_order": {"agree": 48, "disagree": 5, "too_close_to_tell": 2}, "mean_difference": 1.27, "mean_absolute_difference_as_percent_of_the_mean_size": 120.3, "mean_absolute_difference_in_changes_between_members_as_percent_of_their_mean_size": 50.0}, "ωB97M-V on a cluster against r²SCAN+rVV10": {"on_each_member's_sign": {"agree": 2, "disagree": 0}, "on_each_pair's_order": {"agree": 1, "disagree": 0}, "mean_difference": -0.2, "mean_absolute_difference_as_percent_of_the_mean_size": 22.9, "mean_absolute_difference_in_changes_between_members_as_percent_of_their_mean_size": 2.3}}}]}